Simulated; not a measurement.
{"material": "amorphous SiO₂/largely crystalline HfO₂ with an oxide layer of 75% Be and 25% Ta", "family": "dipole layers between amorphous silica and largely crystalline hafnia", "design": {"dopant": "Be", "codopant": "Ta", "share": 25}, "added_cations_1e14_per_cm2": {"Be": 5.44, "Ta": 1.81}, "method": "Learned potentials made this structure. NEP89 quenched the two films, and PET-MAD relaxed them, and then, with every mass set to 25 u, melted the middle of the stack at 5000 K, held it at 3200 K for 4.5 ps, cooled it to 1400 K in 9 ps and then to 100 K, and relaxed it. r²SCAN at 500 eV (PAW, Γ point, dipole correction) then relaxed it for up to 12 steps, towards 0.12 eV/Å. Atoms tagged 0 stayed where the potentials put them, and those tagged 2 moved as one body. The undoped stacks' and crystalline oxides' values were calculated beforehand in the DFT code, with the same PAW files. A threshold shift is the vacuum step of a blank, which is the same stack with a layer of HfO₂, less this stack's.", "check_against_measurements": "This method missed its check: for six elements, differences between mean shifts were 0.32 V off, where 0.25 was allowed and predicting no change gives 0.44. That supports a large change's direction, and not its size. The other quantities are unchecked. No measured shift was compared for Be.", "limits": "There is no silicon channel, gate metal or fixed charge, and the layer was put at the interface by hand. The potentials have no explicit long-range electrostatics. PET-MAD's energies favour large dipoles more than r²SCAN's do, so it probably exaggerates differences between layers. The slab's free faces can set its gap. The melt's height is fixed by an assumed volume for each oxide, which the added thickness mostly repeats.", "note": "This is one small glass. Its step scatters from glass to glass by 0.6 to 1.2 V, depending on the layer, so only the mean of many is a prediction. A state's shares are as the DFT code divides it among the atoms, and another division would give other shares.", "zero_of_the_shifts": "The blank only adds HfO₂ to HfO₂, which should shift nothing, yet its vacuum step lies 0.26 ± 0.05 V from that of the stack with no layer, for an unknown cause. So the zero of these shifts is unsure by about that much, and those from the blank were mostly more negative than the measured ones.", "threshold_shift_of_all_cells_V": {"mean": 0.172, "standard_error": 0.075, "cells": 128, "mean_from_the_stack_with_no_layer": 0.437}, "r2SCAN": {"vacuum_step_hafnia_less_silica_eV": 0.273, "slab_gap_eV": 2.941, "highest_filled_state_shares": {"O": 0.95, "Si": 0.0, "Hf": 0.05, "Be": 0.0, "Ta": 0.0}, "lowest_empty_state_shares": {"O": 0.4, "Si": 0.05, "Hf": 0.03, "Be": 0.0, "Ta": 0.53}, "threshold_shift_V": -1.021, "largest_force_left_eV_per_angstrom": 0.078, "dopants": {"Be": {"effective_coordination_number": 3.3, "oxygen_bond_angstrom": 1.58, "share_of_its_oxygens_on_Si": 0.32, "share_of_its_oxygens_on_Hf": 0.74}, "Ta": {"effective_coordination_number": 4.1, "oxygen_bond_angstrom": 1.886, "share_of_its_oxygens_on_Si": 0.44, "share_of_its_oxygens_on_Hf": 0.56}}, "Si_O_Si_bridges": 42, "oxygens_on_one_Si": 12, "O_O_bonds": 0}, "structure_from_the_learned_potentials": {"cell_angstrom": [10.5, 10.5, 28.0], "elements": "O Si Si O Si Si O O O O O O O O Si Si O Si O O Si O Si O O O O O O O O O Si Si Si Si O Si O O O O O O O O O Si Si Si O O Si O Si Si Si O O Si O Si O O O O O O O O Si O O O O Hf O Hf Hf O O Hf O O Hf O O O O O O O O O Hf O O O O Hf Hf O Hf Hf Hf O O Hf O Hf O O Hf Hf Hf O Hf O Hf Hf O Hf O O O O O O O O O O O O Hf O O Hf O O Hf Hf O O O O O Be O Be O Ta O Be Be O O O O O Be Ta Be", "tags": "0011110101001001111010101000011110000011100111111000010001011110000010012121122121112112222211121212122112222122222112121111111221211112222112121111111111111111111", "positions_angstrom": [[3.792, 8.636, 7.631], [7.759, 6.128, 5.898], [9.161, 1.154, 9.294], [5.779, 9.364, 12.35], [10.456, 8.804, 8.882], [1.971, 9.79, 11.067], [2.529, 9.743, 5.702], [4.204, 5.429, 9.828], [0.84, 8.974, 7.505], [9.697, 7.385, 8.897], [9.82, 1.981, 8.034], [0.315, 0.647, 6.014], [1.02, 8.871, 10.134], [5.934, 2.507, 5.608], [5.158, 8.145, 8.372], [4.765, 9.46, 11.066], [7.845, 4.003, 12.388], [3.116, 1.38, 9.009], [2.502, 2.585, 12.564], [5.305, 6.587, 7.99], [10.201, 0.989, 12.059], [7.894, 6.068, 7.509], [4.847, 5.346, 11.303], [7.062, 10.428, 5.562], [6.404, 5.859, 11.411], [6.581, 5.103, 5.45], [7.075, 1.338, 7.76], [5.059, 8.904, 5.325], [7.426, 7.683, 5.489], [5.066, 8.328, 9.957], [3.304, 9.092, 11.737], [5.572, 0.278, 10.402], [8.015, 5.36, 11.484], [0.003, 4.905, 6.037], [1.467, 10.311, 6.787], [2.9, 5.617, 5.831], [6.392, 8.9, 7.63], [5.436, 4.038, 5.915], [4.543, 3.781, 11.6], [3.991, 6.273, 12.389], [7.617, 1.46, 9.943], [0.161, 3.307, 5.884], [8.515, 2.015, 5.711], [8.981, 6.359, 12.331], [1.017, 0.018, 12.15], [10.131, 1.53, 10.536], [2.833, 2.77, 9.791], [6.966, 3.422, 13.663], [6.16, 1.13, 9.098], [7.073, 1.446, 6.141], [10.377, 5.223, 7.636], [4.625, 1.343, 8.339], [3.629, 8.592, 5.995], [8.605, 5.221, 9.93], [6.535, 8.962, 5.991], [9.963, 1.967, 6.414], [4.356, 5.309, 8.255], [2.06, 4.812, 11.355], [9.2, 5.596, 5.316], [2.92, 3.472, 11.289], [2.913, 0.258, 10.151], [10.056, 6.299, 13.609], [9.372, 10.043, 8.999], [1.372, 5.433, 5.363], [4.016, 4.548, 5.244], [2.956, 5.472, 7.457], [5.168, 4.098, 7.531], [2.117, 0.875, 7.86], [0.903, 9.53, 18.92], [3.246, 7.139, 5.423], [9.157, 5.873, 8.489], [8.819, 0.062, 12.293], [4.308, 7.412, 22.756], [2.214, 7.668, 16.956], [0.81, 10.226, 22.711], [6.118, 5.183, 18.707], [4.957, 6.633, 18.272], [0.81, 3.607, 21.221], [4.31, 8.858, 21.234], [9.372, 9.244, 16.65], [6.062, 5.022, 20.739], [2.745, 10.43, 18.655], [7.783, 3.653, 18.944], [9.883, 7.141, 18.405], [4.309, 3.606, 21.223], [7.808, 6.143, 19.15], [6.21, 9.123, 16.768], [6.062, 10.272, 20.749], [0.809, 4.972, 22.696], [7.807, 10.226, 22.71], [7.812, 4.973, 22.696], [2.56, 5.02, 20.74], [7.704, 0.921, 18.194], [0.578, 3.724, 19.048], [4.22, 2.616, 17.64], [7.807, 2.168, 22.752], [0.396, 5.518, 16.752], [7.807, 7.413, 22.755], [6.371, 1.988, 12.93], [6.058, 6.268, 22.326], [0.309, 7.454, 16.701], [4.307, 2.166, 22.754], [0.81, 8.86, 21.236], [2.528, 2.516, 14.519], [4.897, 10.405, 15.429], [2.56, 2.492, 20.939], [9.56, 7.745, 20.944], [7.809, 8.859, 21.235], [9.558, 10.272, 20.754], [7.619, 2.677, 17.058], [6.058, 7.745, 20.943], [2.559, 10.273, 20.752], [9.558, 6.267, 22.326], [9.558, 1.025, 22.335], [2.559, 6.268, 22.326], [9.713, 7.416, 14.809], [9.576, 5.014, 18.546], [0.809, 2.168, 22.751], [9.529, 10.295, 18.524], [6.059, 1.021, 22.333], [4.492, 3.855, 19.098], [4.14, 7.798, 16.973], [9.867, 4.803, 14.276], [3.608, 9.942, 16.856], [7.78, 7.03, 16.876], [7.693, 2.803, 14.954], [7.806, 8.944, 19.06], [9.558, 2.493, 20.94], [4.313, 10.224, 22.708], [3.47, 0.826, 14.511], [4.31, 4.972, 22.696], [5.657, 1.347, 16.712], [0.771, 3.109, 15.237], [10.253, 1.446, 17.933], [5.233, 6.816, 14.019], [9.56, 5.02, 20.739], [6.057, 2.493, 20.94], [7.808, 3.607, 21.222], [2.56, 7.746, 20.944], [4.286, 9.034, 19.041], [6.058, 10.295, 18.569], [2.559, 1.023, 22.334], [4.488, 8.452, 14.851], [0.809, 7.412, 22.755], [9.158, 3.902, 16.839], [4.615, 6.07, 15.704], [6.999, 10.284, 14.55], [2.199, 5.969, 12.302], [10.16, 2.142, 13.11], [10.341, 4.378, 15.866], [1.083, 6.548, 13.135], [7.83, 8.389, 15.742], [7.061, 7.517, 14.238], [10.263, 3.293, 14.04], [8.27, 7.453, 18.521], [2.324, 1.867, 17.843], [5.864, 4.547, 14.133], [3.79, 3.477, 15.701], [5.98, 3.984, 16.941], [4.507, 1.09, 18.97], [5.076, 4.508, 15.624], [7.034, 0.264, 12.789], [0.863, 2.445, 18.215]]}, "structure_after_r2SCAN": {"cell_angstrom": [10.5, 10.5, 28.0], "elements": "O Si Si O Si Si O O O O O O O O Si Si O Si O O Si O Si O O O O O O O O O Si Si Si Si O Si O O O O O O O O O Si Si Si O O Si O Si Si Si O O Si O Si O O O O O O O O Si O O O O Hf O Hf Hf O O Hf O O Hf O O O O O O O O O Hf O O O O Hf Hf O Hf Hf Hf O O Hf O Hf O O Hf Hf Hf O Hf O Hf Hf O Hf O O O O O O O O O O O O Hf O O Hf O O Hf Hf O O O O O Be O Be O Ta O Be Be O O O O O Be Ta Be", "tags": "0011110101001001111010101000011110000011100111111000010001011110000010012121122121112112222211121212122112222122222112121111111221211112222112121111111111111111111", "positions_angstrom": [[3.792, 8.636, 7.631], [7.759, 6.128, 5.898], [9.214, 1.082, 9.275], [5.951, 9.205, 12.288], [10.486, 8.76, 8.886], [2.086, 9.636, 11.032], [2.529, 9.743, 5.702], [4.279, 5.365, 9.834], [0.84, 8.974, 7.505], [9.694, 7.363, 8.913], [9.82, 1.981, 8.034], [0.315, 0.647, 6.014], [1.068, 8.766, 10.117], [5.934, 2.507, 5.608], [5.158, 8.145, 8.372], [4.879, 9.364, 11.07], [8.075, 3.738, 12.24], [3.137, 1.29, 9.012], [2.775, 2.303, 12.561], [5.305, 6.587, 7.99], [10.343, 0.78, 11.962], [7.894, 6.068, 7.509], [4.998, 5.145, 11.26], [7.062, 10.428, 5.562], [6.558, 5.652, 11.449], [6.581, 5.103, 5.45], [7.075, 1.338, 7.76], [5.059, 8.904, 5.325], [7.426, 7.683, 5.489], [5.153, 8.241, 9.953], [3.422, 8.973, 11.715], [5.575, 0.203, 10.364], [8.184, 5.154, 11.449], [0.003, 4.905, 6.037], [1.467, 10.311, 6.787], [2.9, 5.617, 5.831], [6.392, 8.9, 7.63], [5.436, 4.038, 5.915], [4.726, 3.562, 11.453], [4.171, 6.018, 12.394], [7.676, 1.323, 9.93], [0.161, 3.307, 5.884], [8.515, 2.015, 5.711], [9.216, 6.106, 12.258], [1.189, -0.117, 12.134], [10.276, 1.375, 10.456], [2.835, 2.643, 9.815], [7.294, 3.096, 13.552], [6.174, 1.079, 9.099], [7.073, 1.446, 6.141], [10.377, 5.223, 7.636], [4.625, 1.343, 8.339], [3.629, 8.592, 5.995], [8.659, 5.114, 9.865], [6.535, 8.962, 5.991], [9.963, 1.967, 6.414], [4.356, 5.309, 8.255], [2.222, 4.586, 11.447], [9.2, 5.596, 5.316], [3.076, 3.261, 11.314], [2.969, 0.096, 10.071], [10.323, 6.037, 13.508], [9.393, 9.981, 8.944], [1.372, 5.433, 5.363], [4.016, 4.548, 5.244], [2.956, 5.472, 7.457], [5.168, 4.098, 7.531], [2.117, 0.875, 7.86], [1.255, 9.13, 18.667], [3.246, 7.139, 5.423], [9.157, 5.873, 8.489], [9.044, -0.252, 12.1], [4.698, 6.9, 22.569], [2.599, 7.268, 16.87], [1.2, 9.714, 22.524], [6.514, 4.728, 18.541], [5.353, 6.184, 18.174], [1.2, 3.094, 21.034], [4.7, 8.346, 21.047], [9.719, 8.869, 16.525], [6.452, 4.509, 20.552], [3.108, 10.0, 18.478], [8.182, 3.18, 18.773], [10.265, 6.733, 18.27], [4.699, 3.093, 21.036], [8.211, 5.685, 18.991], [6.543, 8.692, 16.619], [6.452, 9.759, 20.562], [1.199, 4.459, 22.509], [8.197, 9.713, 22.523], [8.202, 4.46, 22.509], [2.95, 4.508, 20.553], [8.043, 0.484, 18.052], [0.959, 3.245, 18.836], [4.601, 2.161, 17.474], [8.197, 1.656, 22.565], [0.796, 5.182, 16.574], [8.197, 6.9, 22.568], [6.618, 1.709, 12.844], [6.449, 5.756, 22.139], [0.694, 7.114, 16.602], [4.698, 1.654, 22.567], [1.2, 8.347, 21.049], [2.839, 2.108, 14.504], [5.208, 9.976, 15.278], [2.95, 1.979, 20.752], [9.95, 7.233, 20.757], [8.2, 8.347, 21.048], [9.948, 9.759, 20.567], [8.052, 2.251, 16.914], [6.449, 7.232, 20.756], [2.949, 9.76, 20.565], [9.949, 5.754, 22.139], [9.948, 0.512, 22.148], [2.949, 5.755, 22.139], [9.98, 7.11, 14.724], [9.984, 4.602, 18.394], [1.2, 1.656, 22.564], [9.876, 9.908, 18.359], [6.449, 0.508, 22.146], [4.893, 3.384, 18.919], [4.523, 7.37, 16.895], [10.196, 4.527, 14.133], [3.954, 9.524, 16.698], [8.143, 6.609, 16.743], [8.075, 2.454, 14.79], [8.182, 8.49, 18.879], [9.948, 1.98, 20.754], [4.704, 9.712, 22.521], [3.786, 0.419, 14.363], [4.7, 4.459, 22.509], [6.012, 0.91, 16.534], [1.06, 2.778, 15.09], [10.528, 1.066, 17.635], [5.576, 6.405, 13.946], [9.95, 4.508, 20.552], [6.448, 1.98, 20.753], [8.198, 3.095, 21.035], [2.95, 7.234, 20.757], [4.654, 8.578, 18.843], [6.426, 9.844, 18.424], [2.949, 0.51, 22.147], [4.81, 8.025, 14.736], [1.2, 6.9, 22.568], [9.505, 3.583, 16.668], [4.991, 5.656, 15.636], [7.361, 9.953, 14.443], [2.456, 5.775, 12.325], [10.204, 1.919, 13.003], [10.687, 4.065, 15.723], [1.322, 6.417, 13.062], [8.185, 7.983, 15.631], [7.373, 7.176, 14.112], [10.545, 3.016, 13.923], [8.65, 7.004, 18.359], [2.666, 1.414, 17.584], [6.192, 4.198, 14.037], [4.15, 3.092, 15.564], [6.378, 3.54, 16.776], [4.856, 0.64, 18.804], [5.443, 4.108, 15.528], [7.302, -0.003, 12.719], [1.197, 2.004, 17.944]]}, "run_times": ["melt and quench of 2 cells with the learned potential PET-MAD, 64 runs (163 atoms): 3,108 to 7,064 s each on 4 vCPUs (AMD EPYC).", "r²SCAN relaxation, 128 runs (163 atoms): 104 to 1,560 s each on 16 vCPUs (AMD EPYC, Intel Xeon).", "HSE06 single point, 4 runs (163 atoms): 369 to 661 s each on 16 vCPUs (AMD EPYC, Intel Xeon)."]}